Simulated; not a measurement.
{"property": "formation energy and charge levels of a defect in a 2D semiconductor or insulator", "host": "monolayer SnSe₂ (1T)", "formula": "SnSe2", "defect": "the atoms of OH on a site of Se", "symbol": "OH_Se", "series": ["Groups on a site of Se, in monolayer SnSe₂, with what is put in changing", "Monolayers with OH on the site of an anion, with the host changing"], "method": "Plane-wave PAW DFT in our DFT code, on a free-standing monolayer that repeats only in its plane, with no symmetry and no vibrations. r²SCAN+rVV10 made 87 rough relaxations in a cell of 36 sites at one k-point, from different sites, remade bonds, random moves and net spins, and from the lowest neutral shapes among 120 relaxations in the learned potential PET-MAD and in another. r²SCAN+rVV10 relaxed the lowest few at each charge in the main cell of 108 sites at Γ, and HSE06, which has no dispersion here, relaxed the lowest few of those, and each charge's shape at the next. r²SCAN+rVV10 also tried HSE06's lowest. rev-vdW-DF2 relaxed only r²SCAN+rVV10's lowest, or failing that HSE06's. Each of these three functionals has its own lattice, which is held. Forces were brought under 0.025 eV/Å. The charges from −2 to +2 were tried. The screened hybrid is a single point on HSE06's structure. It is r²SCAN with a share of exact exchange that follows the sheet's calculated screening, from 10% at short range to 100% at long range. Spin–orbit coupling is only in the values that name it, which are single points with any moment along the normal. Each listed charge's lowest state in the main cell was tested by our DFT code's search for lower electronic states. A charged cell is corrected to a lone defect by our own form of the dielectric-slab correction (after Komsa and others, Phys. Rev. X 4, 031044), with r²SCAN+rVV10's static polarisabilities and the far atoms' potentials.", "lab_check_and_known_error": "This kind missed its lab check for levels, sites and ionisation energies, and passed it for the type of doping. The levels were measured by tunnelling in Mo and W dichalcogenides on substrates, while these sheets are free, and are themselves uncertain by 0.1 to 0.35 eV. With spin–orbit shifts added, HSE06's one-electron levels missed 21 measured depths by 0.30 eV on average (14% of the gap, against a mark of 10%), mostly by being shallower, and ordered 87% of clearly different pairs rightly. Its charge transition levels missed 12 by 0.29 eV (15%), the screened hybrid's by 0.27 (14%), and both ordered only 55% rightly. HSE06 had the measured type of doping in 24 of 26 cases, and the site, shape or spin in 10 of 14, some of them measured on thicker crystals, and two hosts' ionisation energies missed by 3% on average. Before doubtful measurements were set aside those were 25 of 29, 10 of 15 and, for three hosts, 6%. No formation energy was checked against a measurement. In r²SCAN+rVV10, and mostly in Mo and W dichalcogenides, a cell about twice as large moved formation energies and levels by 0.02 eV on average (under 1% of the mean energy or gap), though a shallow carrier's can move by 0.2. In that functional VASP repeated 49 formation energies to 0.02 eV on average (0.7% of their mean size), and 99 levels to under 0.01 eV (0.3% of the gap). In 59 cases from across this kind, a search with three times the starts found an HSE06 state that was over 0.1 eV lower (4% of a typical gap) at 10 of 195 charges, by up to 0.85 eV, though at none in a Mo or W dichalcogenide.", "definitions": "A defect counts as named while its guests stay near their sites and no other atom leaves its own by most of a bond. Other defects of the same atoms, such as swaps, weren't searched in full. Charge transition levels are thermodynamic, between the lowest shapes and spins found at each charge, and include the weakly screened energy of charging a sheet in vacuum. Of the band gaps, only the screened hybrid's and G₀W₀'s have that energy too, so a level just beyond another method's edge (a negative depth) can be inside a free sheet's gap. The screened hybrid's depths can be a few tenths of an eV too large, as its gap is mostly wider than G₀W₀'s and lacks spin–orbit coupling. A substrate or a dielectric would narrow the gap, and make donors and acceptors shallower. A carrier spreads over the cell if its mean weight on the outer half of the atoms is over 60% of that on all. A charge that is only such a carrier isn't counted, and a method that doesn't hold a charge has no value for its levels. A defect that is positive at mid-gap acts as a donor, and one that is negative as an acceptor, while a neutral one may still be a deep trap. There two charges are given where a level lies within 0.1 eV, and a neutral defect's spread carrier counts as given up. The screening length is 2π times the in-plane polarisability. One-electron levels are Kohn–Sham eigenvalues above that method's valence band, aligned by the far atoms with no charge correction. They're among the ten bands on either side of the last filled one, less those that spread over the cell. Without spin or spin–orbit coupling each holds two electrons. HSE06's solid reservoirs have r²SCAN+rVV10's cells, which are scaled to its own minimum unless they hold layers, chains or molecules. In a limit that is rich in one of the host's elements, the monolayer sets the other's, and no further compound is considered. A method in which the monolayer is unstable against its elements has no such limits. Heights count from the bent sheet, and nearest atoms are in Å from the defect's middle, with z along the normal. Moments are Hirshfeld's. A small v is a vacancy.", "notes": ["OH_Se(+1) is counted, in r²SCAN+rVV10 and the runs that start from it, with another shape. There: One O lies 0.73 Å inwards from a site of Se, with 1 H at 0.97 Å and 3 Sn at 2.42 (×2) and 2.43 Å. One H lies 0.24 Å outwards from a site of Se, with 1 O at 0.97 Å.", "OH_Se(0) is counted, in r²SCAN+rVV10 and the runs that start from it, with another shape. There: One O lies 0.73 Å inwards from a site of Se, with 1 H at 0.97 Å and 3 Sn at 2.42 Å. One H lies 0.24 Å outwards from a site of Se, with 1 O at 0.97 Å. The sheet bends by 0.1 Å across the cell.", "At the charge +2, r²SCAN+rVV10 didn't hold a further hole at the defect.", "At the charge -1, HSE06 didn't hold a further electron at the defect.", "At the charge -2, r²SCAN+rVV10 didn't hold a further electron at the defect."], "host_values": {"lattice_constants_Å": {"HSE06": [3.823], "r²SCAN+rVV10": [3.815], "rev-vdW-DF2": [3.848]}, "bonds_in_HSE06_Å": {"Sn–Se": [2.7]}, "band_gap_eV": {"HSE06": 1.52, "screened hybrid": 2.36, "r²SCAN+rVV10": 1.1, "rev-vdW-DF2": 0.71, "r²SCAN+rVV10 with spin–orbit coupling": 1.08, "G₀W₀ from r²SCAN, on HSE06's structure": 2.19}, "valence_band_from_the_vacuum_eV": {"HSE06": -6.58, "screened hybrid": -7.05, "r²SCAN+rVV10": -6.34, "rev-vdW-DF2": -6.17, "r²SCAN+rVV10 with spin–orbit coupling": -6.29}, "static_screening_length_in_r²SCAN+rVV10_Å": 57.8, "carriers_trapped_by_the_perfect_sheet": {"about": "In the same cells and methods, the sheet with no defect was searched for a pair of holes or of electrons that traps itself, from joined atoms and broken bonds, and in HSE06 for a single carrier, from a few distortions. A positive depth means that they are lower trapped than in the band, and a negative one that the state is metastable. No barrier to trapping was calculated, and none of this was checked against a measurement.", "states": [{"carriers": "two holes", "structure_in_HSE06": "Of the host's atoms, these have drawn together: Se–Se from 3.82 to 2.39 Å. Of the host's atoms, these have drawn apart: Se–Sn from 2.70 to 3.85 Å (×2). The sheet bends by 0.2 Å across the cell.", "transition": "(+2/0)", "above_the_valence_band_eV": {"HSE06": -0.08, "screened hybrid": 0.24, "r²SCAN+rVV10": -0.44}}]}, "formation_energy_eV_per_formula_unit": {"HSE06": -1.22, "r²SCAN+rVV10": -1.11, "rev-vdW-DF2": -0.81}}, "formation_energy_when_neutral_eV": {"caution": "Some of these results are doubtful; see the notes after them.", "from O₂ gas, H₂ gas and solid Se (P3_121)": {"HSE06": -1.64, "r²SCAN+rVV10": -1.96, "rev-vdW-DF2": -2.18}, "on the two limits": "They are lower bounds, since a guest's own compounds with the host's elements may form first, which can raise them by several eV.", "Sn-rich, with O from O₂ gas and H from H₂ gas": {"HSE06": -2.25, "r²SCAN+rVV10": -2.52, "rev-vdW-DF2": -2.59}, "Se-rich, with O from O₂ gas and H from H₂ gas": {"HSE06": -1.64, "r²SCAN+rVV10": -1.96, "rev-vdW-DF2": -2.18}, "notes_on_the_results": {"caution": ["A carrier spreads over the cell, so this value depends on the cell's size. In r²SCAN+rVV10 it moves by +0.20 eV from Γ to the zone's boundary. At the charge 0, r²SCAN+rVV10 has another shape or spin than HSE06, and rev-vdW-DF2 starts from that."]}}, "charge_with_the_Fermi_level_at_mid_gap": {"HSE06": "+1", "screened hybrid": "+1", "r²SCAN+rVV10": "+1", "rev-vdW-DF2": "+1"}, "charges_stable_within_the_gap": {"HSE06": [1, 0], "screened hybrid": [1, 0]}, "charge_transition_levels": [{"transition": "(+1/0)", "caution": "Some of these results are doubtful; see the notes after them.", "from_the_vacuum_eV": {"HSE06": -5.42, "screened hybrid": -5.44, "r²SCAN+rVV10": -5.57, "rev-vdW-DF2": -5.79, "r²SCAN+rVV10 with spin–orbit coupling": -5.56}, "above_the_valence_band_eV": {"HSE06": 1.16, "screened hybrid": 1.61, "r²SCAN+rVV10": 0.77, "rev-vdW-DF2": 0.38, "r²SCAN+rVV10 with spin–orbit coupling": 0.74}, "below_the_conduction_band_eV": {"HSE06": 0.37, "screened hybrid": 0.75, "r²SCAN+rVV10": 0.34, "rev-vdW-DF2": 0.33, "r²SCAN+rVV10 with spin–orbit coupling": 0.34}, "notes_on_the_results": {"caution": ["A carrier spreads over the cell, so this is a shallow, band-like level whose depth is mostly set by the cell's size, above all in the screened hybrid. In r²SCAN+rVV10 it moves by +0.17 eV from Γ to the zone's boundary. At the charge +1, r²SCAN+rVV10 has another shape or spin than HSE06, and rev-vdW-DF2 starts from that. At the charge 0, r²SCAN+rVV10 has another shape or spin than HSE06, and rev-vdW-DF2 starts from that."]}}], "agreement_of_the_methods": "HSE06, r²SCAN+rVV10 and rev-vdW-DF2 agree on the sign of the formation energy from the elements, and span 0.54 eV, or 25% of the largest. HSE06, screened hybrid, r²SCAN+rVV10 and rev-vdW-DF2 agree on its charge at mid-gap. From the vacuum, the 4 functionals' (+1/0) levels span 0.37 eV, or 24% of HSE06's gap.", "states": [{"charge": 1, "method": "HSE06", "net_spin_μB": 0, "structure": "One O lies 0.64 Å inwards and 0.30 Å sideways from a site of Se, with 1 H at 0.96 Å and 2 Sn at 2.27 Å. From it, that site's other neighbours are 1 Sn at 2.93 Å. One H lies 0.33 Å outwards and 0.32 Å sideways from a site of Se, with 1 O at 0.96 Å.", "Bader_charges_e": ["O -1.28", "H +0.59"], "one_electron_levels_in_the_gap_eV": {"HSE06": [], "r²SCAN+rVV10 with spin–orbit coupling": []}, "charge_correction_eV": 0.56, "nearest_atoms": ["O -0.01 0.01 0.81", "H 0.01 -0.01 1.77", "Sn 1.66 1.20 -0.16", "Sn -0.21 -2.04 -0.15", "Sn -2.33 1.35 -0.37", "Se 1.69 -0.98 -1.70", "Se -0.25 2.32 -1.67", "Se -2.14 -0.94 -1.67", "Se 1.63 -3.09 1.48", "Se 3.49 0.14 1.48", "Se 1.57 3.33 1.47", "Se -2.10 -3.03 1.48", "Se -2.17 3.35 1.40", "Se -3.99 0.21 1.40"], "next_states_found": [{"higher_by_eV": {"HSE06": 0.02}, "net_spin_μB": 0, "structure": "One O lies 0.71 Å inwards from a site of Se, with 1 H at 0.96 Å and 3 Sn at 2.41 and 2.44 (×2) Å. One H lies 0.26 Å outwards from a site of Se, with 1 O at 0.96 Å."}]}, {"charge": 0, "method": "HSE06", "net_spin_μB": 1, "structure": "One O lies 0.65 Å inwards and 0.30 Å sideways from a site of Se, with 1 H at 0.96 Å and 2 Sn at 2.27 Å. From it, that site's other neighbours are 1 Sn at 2.92 Å. One H lies 0.32 Å outwards and 0.33 Å sideways from a site of Se, with 1 O at 0.96 Å. The sheet bends by 0.1 Å across the cell.", "Bader_charges_e": ["O -1.28", "H +0.59"], "electrons_spread_over_the_cell": 1, "one_electron_levels_in_the_gap_eV": {"HSE06": [], "r²SCAN+rVV10 with spin–orbit coupling": []}, "nearest_atoms": ["O 0.01 0.01 0.79", "H -0.01 -0.01 1.75", "Sn 0.21 -2.03 -0.18", "Sn -1.66 1.20 -0.18", "Sn 2.33 1.35 -0.38", "Se -1.68 -0.97 -1.73", "Se 2.14 -0.93 -1.70", "Se 0.26 2.32 -1.70", "Se -1.61 -3.09 1.47", "Se -3.48 0.15 1.47", "Se -1.58 3.32 1.47", "Se 2.09 -3.03 1.47", "Se 3.99 0.23 1.40", "Se 2.19 3.35 1.40"], "next_states_found": [{"higher_by_eV": {"HSE06": 0.01}, "net_spin_μB": 1, "structure": "One O lies 0.71 Å inwards from a site of Se, with 1 H at 0.96 Å and 3 Sn at 2.40 and 2.44 (×2) Å. One H lies 0.26 Å outwards from a site of Se, with 1 O at 0.96 Å."}]}], "lowest_neutral_shapes_of_the_search": [{"method": "r²SCAN+rVV10, roughly, in the small cell", "above_the_lowest_eV": 0.0, "net_spin_μB": 1, "structure": "One O lies 0.66 Å inwards and 0.41 Å sideways from a site of Se, with 1 H at 0.97 Å and 2 Sn at 2.26 Å. From it, that site's other neighbours are 1 Sn at 2.85 Å. One H lies 0.30 Å outwards and 0.51 Å sideways from a site of Se, with 1 O at 0.97 Å."}, {"method": "r²SCAN+rVV10, roughly, in the small cell", "above_the_lowest_eV": 0.06, "net_spin_μB": 1, "structure": "One O lies 0.70 Å inwards and 0.12 Å sideways from a site of Se, with 1 H at 0.97 Å and 2 Sn at 2.34 Å. From it, that site's other neighbours are 1 Sn at 2.58 Å. One H lies 0.27 Å outwards and 0.13 Å sideways from a site of Se, with 1 O at 0.97 Å."}, {"method": "r²SCAN+rVV10, roughly, in the small cell", "above_the_lowest_eV": 1.1, "net_spin_μB": 1, "structure": "One O lies 0.90 Å inwards and 0.06 Å sideways from a site of Se, with 3 Sn at 2.16 and 2.19 (×2) Å. One H lies 0.85 Å beyond the sheet's outer plane of atoms, leaning from its nearest atom, with 1 Se at 1.48 Å. Of the host's atoms, these have drawn apart: Se–Sn from 2.71 to 3.21 Å."}, {"method": "r²SCAN+rVV10, roughly, in the small cell", "above_the_lowest_eV": 1.12, "net_spin_μB": 1, "structure": "One O lies 0.88 Å inwards and 0.05 Å sideways from a site of Se, with 3 Sn at 2.17 (×2) and 2.19 Å. One H lies 0.77 Å beyond the sheet's outer plane of atoms, leaning from its nearest atom, with 1 Se at 1.49 Å."}], "run_times": ["r²SCAN+rVV10 single point in our DFT code (36 atoms): 18 s on 4 vCPUs (AMD EPYC).", "r²SCAN+rVV10 rough relaxations of the search, up to eight in turn, in our DFT code, 16 runs (37 atoms): 56 to 1,462 s each on 4 vCPUs (AMD EPYC, Intel Xeon).", "relaxations with a learned potential, and not DFT (37 atoms): 9 s on one shared H100.", "relaxations with the learned potential PET-MAD, and not DFT (37 atoms): 119 s on 16 vCPUs (AMD EPYC).", "r²SCAN+rVV10 single point in our DFT code, 4 runs (108 to 109 atoms): 64 to 111 s each on 16 vCPUs (AMD EPYC).", "r²SCAN+rVV10 relaxation in our DFT code, 12 runs (109 atoms): 126 to 1,986 s each on 16 vCPUs (AMD EPYC, Intel Xeon).", "HSE06 single point in our DFT code (108 atoms): 17 s on one H200.", "HSE06 relaxation in our DFT code, 4 runs (109 atoms): 14 to 34 s each on one H200.", "HSE06 relaxation in our DFT code (109 atoms): 40 s on one H100.", "HSE06 search for a lower electronic state in our DFT code, 2 runs (109 atoms): 46 to 56 s each on one H200.", "HSE06 search for a lower electronic state in our DFT code, in which at least one calculation stopped for want of memory, 2 runs (109 atoms): 2,123 to 2,904 s each on 16 vCPUs (AMD EPYC, AMD EPYC 9755).", "HSE06 search for a lower electronic state in our DFT code, 2 runs (109 atoms): 694 to 1,093 s each on 60 vCPUs (AMD EPYC).", "r²SCAN+rVV10 search for a lower electronic state in our DFT code, 2 runs (109 atoms): 348 to 373 s each on 16 vCPUs (AMD EPYC, Intel Xeon).", "screened hybrid single point in our DFT code (108 atoms): 58 s on one H200.", "screened hybrid single point with a search for a lower electronic state in our DFT code, 2 runs (109 atoms): 62 to 155 s each on one H200.", "rev-vdW-DF2 single point in our DFT code (108 atoms): 41 s on 16 vCPUs (AMD EPYC).", "rev-vdW-DF2 relaxation with a search for a lower electronic state in our DFT code, 2 runs (109 atoms): 131 to 353 s each on 16 vCPUs (AMD EPYC, Intel Xeon).", "r²SCAN+rVV10 spin–orbit single point in our DFT code (108 atoms): 20 s on one H200.", "r²SCAN+rVV10 spin–orbit single point with a search for a lower electronic state in our DFT code, 2 runs (109 atoms): 15 to 41 s each on one H200."]}